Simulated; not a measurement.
{"formula": "Rb3P", "space_group": "P6_3/mmc", "property": "effective masses", "method": {"name": "r²SCAN+rVV10 without spin–orbit coupling or phonons, as the bare bands' conductivity masses, averaged over each edge's carriers at 300 K", "program": "The DFT code and BoltzTraP2 26.3.1"}, "notes": ["A carrier's mass is the harmonic mean over directions.", "The distance to the next band is the least at one k-point, among the states within 0.1 eV of the edge."], "caution": "Some of these results are doubtful; see the notes after them.", "structure": {"cell": {"a": 5.908, "c": 10.427}, "sites": [["Rb", "2b", 0, 0, 0.25], ["Rb", "4f", "1/3", "2/3", 0.5814], ["P", "2c", "1/3", "2/3", 0.25]], "relaxed_in": "r²SCAN+rVV10", "starting_structure": "a calculated one from the Alexandria database"}, "values": {"electron_mass_mₑ": 0.18, "electron_masses_by_direction_mₑ": {"in the ab plane": 0.2, "along c": 0.14}, "electron_density_of_states_mass_mₑ": 0.17, "effective_density_of_conduction_states_at_300_K_per_cm3": 1.7e+18, "conduction_bottom_at": "Γ", "distance_to_the_next_conduction_band_eV": 2.12, "hole_mass_mₑ": 2.5, "hole_masses_by_direction_mₑ": {"in the ab plane": 2.3, "along c": 3.4}, "hole_density_of_states_mass_mₑ": 5.1, "effective_density_of_valence_states_at_300_K_per_cm3": 2.9e+20, "valence_top_at": "M", "distance_to_the_next_valence_band_eV": 0.0}, "ground_state": {"method": "r²SCAN+rVV10", "program": "dft", "energy_above_hull_meV_per_atom": 0, "magnetic_order": "none"}, "notes_on_the_results": {"notes": ["The gap of these bands, 0.19 eV, is well under HSE06's with spin–orbit coupling, 0.49, so a light band's mass is probably too light.", "The remaining notes are on the crystal's structure and ground state.", "In r²SCAN+rVV10, a gap as narrow as this crystal's is often half the real one, or less."], "on_the_method": {"known_error": "These bands' gap is far from HSE06's, which our tests don't cover, and a light band's mass can then be off by a factor of two or more."}}, "run_times": {"this_property": ["r²SCAN+rVV10 single point with band energies, 3 runs (8 atoms, 81 k-points): from 5 s (bands at 1 k-point) to 17 s (bands at 24 k-points) on 4 vCPUs, summing to 30 s.", "r²SCAN+rVV10 single point with band energies, 4 runs (8 atoms, 81 k-points): from 6 s to 12 s (both of those: bands at 320 k-points) on 16 vCPUs, summing to 37 s.", "BoltzTraP2, band interpolation and Boltzmann transport (8 atoms, 6 bands, 245 irreducible k-points): 10 s on 4 vCPUs (AMD EPYC).", "Together these used 13 vCPU-minutes."]}}